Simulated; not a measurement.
{"formula": "TiGeO4", "space_group": "I-4m2", "property": "phonon spectrum", "method": {"name": "harmonic phonons by finite displacements in r²SCAN", "program": "The DFT code for the forces and phonopy 4.13 for the interpolation, with our own scripts for the force constants and sums", "known_error": "In our tests of r²SCAN on insulators without moments, the highest optical frequency at Γ, without any longitudinal shift, was typically 1.3% from the measured one (91 crystals) and the entropy at 298 K 1.2% (62), with nine in ten within about 6 and 4%, but one soft polar mode was 30% too low."}, "notes": ["The force constants are from frozen waves at 10 distinct wavevectors, on a superlattice that is at least 10 Å across.", "The LO–TO splitting is from Born charges and ε∞ found by perturbation theory with r²SCAN.", "The optical frequencies at Γ are without the shift of the longitudinal modes.", "The sums over the modes are given whether or not the crystal survives to each temperature, and leave out anharmonicity and thermal expansion.", "An instability between the calculated wavevectors could be missed, as could a weak one to a uniform strain.", "The Debye temperature is that of a Debye spectrum with the same mean frequency, and can lie far from the usual one, which rests on the sound waves.", "The dispersion's lines are in the reciprocal axes of the conventional cell, and run from Γ up to the wave that doubles the primitive cell. A point with * is interpolated, which is least sure for the lowest branches, and can make a real mode imaginary. At ζ = 0 the longitudinal modes have their shift for that direction.", "Wavevectors q are in the reciprocal axes of the conventional cell.", "The remaining notes are on the crystal's structure and ground state.", "The gap in r²SCAN is typically 20 to 30% too narrow, by our tests."], "structure": {"cell": {"a": 3.702, "c": 9.611}, "sites": [["Ti", "2a", 0, 0, 0], ["Ge", "2c", 0, 0.5, 0.25], ["O", "4e", 0, 0, 0.2089], ["O", "4f", 0, 0.5, 0.0539]], "relaxed_in": "r²SCAN", "starting_structure": "a calculated one from the Alexandria database"}, "values": {"has_imaginary_modes": false, "highest_frequency_cm-1": 846, "optical_frequencies_at_gamma_cm-1": [195, 195, 245, 245, 322, 322, 404, 463, 522, 522, 546, 574, 595, 762, 762], "highest_longitudinal_frequency_at_gamma_cm-1": 846, "frequencies_at_zone_boundary_cm-1": {"q = (0, 0, 1)": [83, 83, 194, 194, 234, 242, 242, 271, 328, 328, 515, 515, 524, 597, 657, 690, 762, 762], "q = (1/2, 0, 1/2)": [129, 159, 211, 243, 265, 293, 300, 310, 370, 399, 477, 491, 509, 552, 580, 760, 768, 810], "q = (1/2, 1/2, 0)": [132, 135, 221, 234, 302, 364, 367, 384, 393, 397, 466, 500, 501, 509, 635, 674, 806, 834]}, "dispersion_cm-1": {"(ζ, 0, 0)": {"ζ = 0": [0, 0, 0, 195, 196, 245, 245, 322, 385, 404, 463, 522, 546, 574, 595, 758, 762, 846], "ζ = 1/4*": [78, 102, 176, 211, 236, 262, 297, 323, 354, 422, 484, 504, 516, 549, 581, 763, 768, 839], "ζ = 1/2": [129, 169, 211, 223, 257, 293, 310, 325, 365, 399, 456, 509, 520, 545, 577, 760, 767, 810], "ζ = 3/4*": [118, 151, 196, 214, 239, 262, 308, 324, 326, 354, 452, 517, 526, 563, 609, 744, 759, 808], "ζ = 1": [83, 83, 194, 194, 234, 242, 242, 271, 328, 328, 515, 515, 524, 597, 657, 690, 762, 762]}, "(ζ, ζ, 0)": {"ζ = 0": [0, 0, 0, 195, 196, 245, 245, 322, 385, 404, 463, 522, 546, 574, 595, 758, 762, 846], "ζ = 1/8*": [66, 79, 126, 217, 229, 245, 273, 315, 387, 411, 454, 517, 538, 546, 600, 751, 774, 845], "ζ = 1/4": [125, 147, 195, 224, 273, 299, 313, 329, 392, 416, 463, 474, 500, 541, 610, 724, 794, 840], "ζ = 3/8*": [148, 162, 189, 244, 283, 348, 354, 376, 404, 407, 440, 487, 497, 526, 625, 692, 804, 836], "ζ = 1/2": [132, 135, 221, 234, 302, 364, 367, 384, 393, 397, 466, 500, 501, 509, 635, 674, 806, 834]}, "(0, 0, ζ)": {"ζ = 0": [0, 0, 0, 195, 195, 245, 245, 322, 322, 405, 522, 522, 546, 574, 593, 739, 762, 762], "ζ = 1/4*": [32, 32, 65, 195, 195, 244, 244, 322, 322, 391, 521, 521, 543, 582, 596, 735, 762, 762], "ζ = 1/2": [59, 59, 129, 195, 195, 243, 243, 325, 325, 356, 519, 519, 535, 593, 613, 723, 762, 762], "ζ = 3/4*": [77, 77, 190, 194, 194, 242, 242, 310, 327, 327, 516, 516, 527, 596, 640, 704, 762, 762], "ζ = 1": [83, 83, 194, 194, 234, 242, 242, 271, 328, 328, 515, 515, 524, 597, 657, 690, 762, 762]}}, "density_of_states": {"bin_width_cm-1": 50, "percent_of_modes": [0, 1, 5, 7, 10, 9, 11, 9, 4, 10, 8, 6, 3, 2, 3, 5, 7]}, "mean_frequency_cm-1": 423, "mean_frequency_by_element_cm-1": {"Ti": 349, "Ge": 270, "O": 480}, "debye_temperature_of_the_mean_frequency_K": 812, "widest_gap_cm-1": 10, "branch_groups": [{"branches": 10, "range_cm-1": [0, 430], "kinetic_energy_percent": {"O": 51, "Ge": 26, "Ti": 22}}, {"branches": 8, "range_cm-1": [440, 846], "kinetic_energy_percent": {"O": 86}}], "zero_point_energy_meV_per_atom": 78.7, "vibrational_free_energy_meV_per_atom": {"50 K": 79, "100 K": 78, "200 K": 72, "298 K": 60, "600 K": -11, "1000 K": -159}, "vibrational_entropy_J_per_K_mol_atoms": {"50 K": 0.4, "100 K": 2.6, "200 K": 8.8, "298 K": 15.0, "600 K": 29.3, "1000 K": 41.2}, "isochoric_heat_capacity_J_per_K_mol_atoms": {"50 K": 1.3, "100 K": 5.4, "200 K": 13.1, "298 K": 17.6, "600 K": 22.6, "1000 K": 24.0}, "isochoric_specific_heat_at_298_K_J_per_g_K": 0.572, "mean_on_site_force_constant_N_per_m": {"Ti": 412, "Ge": 392, "O": 258}, "rms_displacement_along_one_axis_at_298_K_Å": {"Ti": 0.057, "Ge": 0.057, "O": 0.075}, "rms_displacement_along_one_axis_at_0_K_Å": {"Ti": 0.036, "Ge": 0.033, "O": 0.053}, "rms_displacement_by_axis_at_298_K_Å": {"Ti": {"c": 0.056, "perpendicular to c": 0.058}, "Ge": {"c": 0.055, "perpendicular to c": 0.058}, "O": {"c": 0.066, "perpendicular to c": 0.079}}}, "ground_state": {"method": "r²SCAN", "program": "dft", "energy_above_hull_meV_per_atom": 57, "magnetic_order": "none"}, "notes_on_the_results": {"notes": ["The zone's boundary is listed only where a wave doubles the cell. The softest mode there has 47% of its kinetic energy on Ge, 27% on Ti and 26% on O, and moves the atoms mostly perpendicular to c."]}, "run_times": {"this_property": ["r²SCAN single point, 29 runs: from 7 s (6 atoms, 256 k-points) to 20 s (12 atoms, 128 k-points) on 4 vCPUs (AMD EPYC), summing to 7.0 min.", "r²SCAN single point, 31 runs (24 atoms, 64 k-points): 11 to 17 s each on 16 vCPUs (AMD EPYC), summing to 6.8 min.", "r²SCAN DFPT permittivity and Born charges with their ground state (6 atoms, 147 k-points, further k-points of its own for the field's response): 12 s on 4 vCPUs (AMD EPYC).", "phonopy, phonon spectrum and thermal properties from given force constants (6 atoms): 2 s on 4 vCPUs (AMD EPYC).", "phonopy, phonon density of states from given force constants (6 atoms): 2 s on 4 vCPUs (AMD EPYC).", "phonopy, phonon dispersion from given force constants (6 atoms): 2 s on 4 vCPUs (AMD EPYC).", "Together these used 2.3 vCPU-hours."]}}